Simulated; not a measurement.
{"formula": "HfTe2", "space_group": "P-3m1", "property": "the elastic constants, and the bulk, shear and Young's moduli, in a hybrid", "method": {"name": "small strains in a hybrid, starting from the crystal as relaxed in B3LYP", "program": "dft", "run_in": "B3LYP", "as_run": ["The DFT code strained the relaxed crystal in B3LYP. Its stresses are corrected for a coarse k-mesh by runs of r²SCAN."], "by_quantity": ["elastic constant C₁₁, elastic constant C₁₂, elastic constant C₁₃, elastic constant C₃₃, elastic constant C₄₄, elastic constant C₆₆: B3LYP; from a calculation that gave no moduli"], "in_general": "The crystal is strained slightly along each independent direction, in the hybrid that relaxed it and its own magnetic order. Each cell's atoms are relaxed on a coarse k-mesh, and r²SCAN's change of stress on a fine one corrects for that, except in a magnetic or correlated insulator, or where a strain nearly closes r²SCAN's gap. The moduli are Hill's means at 0 K. The DFT code relaxes the crystal and each strained cell's atoms, and gives the stresses. Our own scripts combine them and fit the constants.", "caveats": ["Those differ slightly, which adds to the error of any difference between the runs, and can by itself fail a check."]}, "notes": ["The DFT code strained the relaxed crystal in B3LYP. Its stresses are corrected for a coarse k-mesh by runs of r²SCAN."], "caution": "Some of these results are doubtful; see the notes after them.", "values": {"bulk_modulus_in_GPa": null, "shear_modulus_in_GPa": null, "Young's_modulus_in_GPa": null}, "structure": {"cell": {"a": 4.102, "c": 11.42}, "sites": [["Hf", "1a", 0, 0, 0], ["Te", "2d", "1/3", "2/3", 0.1506]], "relaxed_in": "B3LYP", "starting_structure": "a calculated one from the Materials Project"}, "notes_on_the_results": {"notes": ["Elastic constants in GPa (atoms relaxed under strains of about 1%, x along a and y in the plane of a and b): C₁₁ = 47.0, C₁₂ = 8.7, C₁₃ = 0.0, C₃₃ = 0.1, C₄₄ = 0.0, C₁₄ = 0.0.", "Hill's mean would give a bulk modulus of 6.2 GPa and a shear modulus of 4.8 GPa. Those may be far off, and don't count as results, since the strain ε₃ costs too little to tell whether the crystal is mechanically stable."], "on_the_method": {"caveats": ["Its layers, chains or molecules are all but unbound in this functional, so its volume probably depends on where the relaxation stopped."]}}, "run_times": {"this_calculation": ["r²SCAN relaxation in a fixed cell for the elastic constants, 5 runs (3 atoms, 2,268 k-points): from 39 s (4 steps) to 3.3 min (cell with vacuum, 5 steps) on 16 vCPUs, summing to 9.1 min.", "B3LYP relaxation in a fixed cell for the elastic constants, 4 runs (3 atoms, 54 k-points, 3 steps): from 10 s to 19 s (cell with vacuum) on 16 vCPUs (AMD EPYC), summing to 54 s.", "r²SCAN single point for the elastic constants, 4 runs (3 atoms, 54 k-points): from 4 s to 4 s on 4 vCPUs (AMD EPYC), summing to 16 s.", "r²SCAN single point for the elastic constants, 4 runs (3 atoms, 2,268 k-points): from 10 s (cell with vacuum) to 24 s on 16 vCPUs, summing to 74 s.", "Together these used 3.0 vCPU-hours."]}}